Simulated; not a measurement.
{"formula": "Fr2NiPo2", "space_group": "Immm", "property": "effective masses", "method": {"name": "r²SCAN+rVV10 without spin–orbit coupling or phonons, as the bare bands' conductivity masses, averaged over each edge's carriers at 300 K", "program": "The DFT code and BoltzTraP2 26.3.1", "known_error": "We have no test on the edges of a gap that may lie between d levels, whose masses depend strongly on the functional."}, "notes": ["A carrier's mass is the harmonic mean over directions.", "The distance to the next band is the least at one k-point, among the states within 0.1 eV of the edge.", "Spin–orbit coupling on its heavy atoms can change the masses markedly.", "Coordinates of k are in the reciprocal axes of the conventional cell.", "The remaining notes are on the crystal's structure and ground state.", "Nearly all the compounds of Fr and Po from which the hull is built are copies of like elements' compounds, so a missing competing phase is likelier than usual.", "The ground state's two gaps alone don't show whether spin–orbit coupling has inverted the bands.", "Without spin–orbit coupling, the gap in r²SCAN+rVV10 of a compound of Pb, Bi or Po can be far wider than the real one, as it is in PbTe and Bi₂Te₃.", "With spin–orbit coupling a gap in r²SCAN+rVV10 is usually too narrow, unless the bands are inverted, so it needn't be nearer the real one than the gap without."], "structure": {"cell": {"a": 4.008, "b": 8.609, "c": 11.66}, "sites": [["Fr", "4i", 0, 0, 0.3026], ["Ni", "2b", 0, 0.5, 0.5], ["Po", "4g", 0, 0.2, 0]], "relaxed_in": "r²SCAN+rVV10", "starting_structure": "a guess, made by putting other elements into a structure that learned potentials had estimated from like compounds, and scaling its cell"}, "values": {"electron_mass_mₑ": 0.7, "electron_masses_by_direction_mₑ": {"along a": 0.45, "along b": 0.61, "along c": 2.1}, "electron_density_of_states_mass_mₑ": 1.9, "effective_density_of_conduction_states_at_300_K_per_cm3": 6.7e+19, "conduction_bottom_at": "near k = (0.26, 0.51, 0)", "distance_to_the_next_conduction_band_eV": 1.85, "hole_mass_mₑ": 1.5, "hole_masses_by_direction_mₑ": {"along b": 0.84, "along a": 1.9, "along c": 3.3}, "hole_density_of_states_mass_mₑ": 1.7, "effective_density_of_valence_states_at_300_K_per_cm3": 5.7e+19, "valence_top_at": "Γ", "distance_to_the_next_valence_band_eV": 0.3}, "ground_state": {"method": "r²SCAN+rVV10", "program": "dft", "energy_above_hull_meV_per_atom": 139, "magnetic_order": "none"}, "run_times": {"this_property": ["r²SCAN+rVV10 single point with band energies, 2 runs (5 atoms, 135 k-points): 17 s (bands at 54 k-points) and 29 s (bands at 1 k-point) on 4 vCPUs.", "r²SCAN+rVV10 single point with band energies, 5 runs (5 atoms, 135 k-points): from 8 s (bands at 142 k-points) to 66 s (bands at 320 k-points) on 16 vCPUs, summing to 2.5 min.", "BoltzTraP2, band interpolation and Boltzmann transport (5 atoms, 3 bands, 701 irreducible k-points): 19 s on 4 vCPUs (AMD EPYC).", "Together these used 44 vCPU-minutes."]}}